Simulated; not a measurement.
{"formula": "Cr2Fe3Ge2", "space_group": "R3m", "property": "orbital make-up of the electronic states", "method": {"name": "r²SCAN, with Löwdin's projections of the states", "program": "our DFT code", "known_error": "In our tests on 61 crystals, our DFT code and VASP agreed within 0.05 eV on a centre and 1 point on a share nine times in ten, but another choice of orbitals often changes a share by 10 to 60% of itself, and typically moves a centre by 0.1 eV, or by 0.3 for an early metal's d and 0.7 for a metal's p."}, "notes": ["Our DFT code projects the states on free atoms' orbitals, made orthogonal by Löwdin's method, and our own script averages over energy, so counts and shares are approximate.", "A shell's centre is the mean energy of the middle 80% of its filled states, over all its element's atoms, and its marks are the means around their 10% and 90% points. Its count includes its share of the bonds, so a formally empty shell has one too.", "Energies are from the Fermi level, and states are counted down to −12 eV, or −17 for Cr 3d, Ge 4s and Ge 4p. A shell may have gaps between its marks, so its centre is a mean and needn't be a level. Weight in a distant band can pull a mark far out, and the centre too.", "Densities of states are of both spins, and are converged to about 5%, except beside narrow peaks and in dips. Those at the Fermi level are averaged over about 0.1 eV, so beside a steep edge they take in its tail.", "The rest of the states lies in shells that aren't named, such as most elements' outer s, or in no orbital, as between the atoms. Most metals' empty p shells aren't projected on, so their neighbours' counts and shares take in part of that weight.", "The remaining notes are on the crystal's structure and ground state.", "r²SCAN puts the magnetic metals Cr, Fe and Co too low in energy beside many of their compounds, so one that has been made can seem unstable, most of all where that element is among its competing phases.", "r²SCAN can give a metal moments that are too large, or that the real one lacks, and can choose the wrong order."], "caution": "The crystal's structure or ground state is in some doubt; see the notes after the results.", "values": {"filled_shells": {"Cr 3d": {"electrons_per_atom": 5.1, "centre_eV": -2.52, "lower_mark_eV": -4.9, "upper_mark_eV": -0.8}, "Fe 3d": {"electrons_per_atom": 6.8, "centre_eV": -2.99, "lower_mark_eV": -4.9, "upper_mark_eV": -1.1}, "Ge 4s": {"electrons_per_atom": 1.4, "centre_eV": -9.73, "lower_mark_eV": -11.3, "upper_mark_eV": -4.4}, "Ge 4p": {"electrons_per_atom": 3.2, "centre_eV": -4.14, "lower_mark_eV": -6.6, "upper_mark_eV": -1.4}}, "states_at_the_fermi_level_per_eV_per_atom": 0.32, "mean_states_per_eV_per_atom_in_ranges_from_the_fermi_level": {"−1.5 to 0 eV": 0.71, "−0.3 to 0 eV": 0.24, "0 to 0.3 eV": 0.73, "0 to 1.5 eV": 0.84}, "shares_at_the_fermi_level_percent": {"Fe 3d": 50, "Cr 3d": 32, "Ge 4p": 8, "Ge 4s": 2, "the rest": 8}, "states_at_the_fermi_level_per_eV_per_atom_of_its_element": {"Cr 3d": 0.35, "Fe 3d": 0.37, "Ge 4s": 0.025, "Ge 4p": 0.09}}, "structure": {"cell": {"a": 4.092, "c": 19.329}, "sites": [["Cr", "3a", 0, 0, 0], ["Cr", "3a", 0, 0, 0.4382], ["Fe", "3a", 0, 0, 0.1406], ["Fe", "3a", 0, 0, 0.5716], ["Fe", "3a", 0, 0, 0.8602], ["Ge", "3a", 0, 0, 0.2665], ["Ge", "3a", 0, 0, 0.7252]], "relaxed_in": "r²SCAN", "starting_structure": "a calculated one from the Open Quantum Materials Database"}, "ground_state": {"method": "r²SCAN", "program": "our DFT code", "energy_above_hull_meV_per_atom": 83, "magnetic_order": "ferrimagnetic", "kind_of_order_is_decided_in_this_method": false}, "notes_on_the_results": {"notes": ["Within 1.5 eV of the Fermi level the density of states, per eV and atom and averaged over about 0.1 eV, is highest (1.68) at the lower end of that range. Within 1.5 eV of the Fermi level it is lowest (0.19) at −0.10 eV.", "The remaining notes are on the crystal's structure and ground state.", "The crystal's relaxation moved far from the starting structure.", "The magnetic order is undecided, since the lowest states are too close to rank with confidence."]}, "run_times": {"this_property": ["Our DFT code, r²SCAN single point with density of states (7 atoms, 10×10×10 k-mesh, 19×19×19 k-mesh for the density of states, spin-polarised): 84 s on 16 vCPUs (AMD EPYC)."]}}